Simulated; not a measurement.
{"formula": "SrPdBi", "space_group": "Pnma", "property": "dilute substitutional solute", "of": {"solute": "Ba"}, "method": {"name": "r²SCAN+rVV10 supercell, relaxed in a fixed cell and corrected for its strain", "program": "dft", "known_error": "In pure non-magnetic metals, plain r²SCAN missed 22 measured heats of solution by 0.13 eV on average and up to 0.5, 32 changes of volume by 0.6 Å³ and up to 3.8, with transition metals' the worst, and 18 bindings with a vacancy by 0.07 eV and up to 0.2, and all three heats at saturation were 0.3 to 0.7 eV too high; no compound was checked."}, "notes": ["One atom of Ba took the place of one of Sr or Bi or Pd in a supercell of 48 atoms that repeats every 11.4 Å, and the atoms were relaxed in the fixed cell. Each of three unlike sites was calculated.", "The values leave out spin–orbit coupling."], "caution": "The crystal's structure or ground state is in some doubt; see the notes after the results.", "values": {"replaces": "Sr", "heat_of_solution_from_its_element_eV": -1.67, "chemical_potential_of_the_replaced_atom_for_that_heat_from_its_element_eV": -1.81, "heat_of_solution_at_saturation_eV": 0.18, "change_of_volume_Å3_per_solute_atom": 7.0}, "structure": {"cell": {"a": 7.855, "b": 4.838, "c": 8.201}, "sites": [["Sr", "4c", 0.0098, 0.25, 0.1997], ["Pd", "4c", 0.3126, 0.25, 0.9181], ["Bi", "4c", 0.19, 0.25, 0.5915]], "relaxed_in": "r²SCAN+rVV10", "starting_structure": "a calculated one from the Open Quantum Materials Database"}, "ground_state": {"method": "r²SCAN+rVV10", "program": "dft", "energy_above_hull_meV_per_atom": 0, "magnetic_order": "none"}, "notes_on_the_results": {"notes": ["Its heat of solution on Sr is −1.67 eV, counted from bcc Ba (space group Im-3m), so dissolving it gives off heat. That is for the growth of the host that favours the solute most, with a chemical potential, counted from the element at 0 K, of −1.81 eV for Sr, in equilibrium with solid SrPd₂Bi₂ from the Materials Project. The heat would be 0.40 eV on Bi and 1.22 eV on Pd, in the growth that favours each. So those differences needn't be site preferences. The Ba prefers the site of Sr to that of Bi by 2.68 eV where the host is grown poorest in Sr, the site of Sr to that of Bi by 1.62 eV where it is poorest in Bi, and the site of Sr to that of Bi by 2.65 eV where it is poorest in Pd. At saturation the heat on Sr is 0.18 eV, with chemical potentials, counted from the elements at 0 K, of −1.51 eV for Ba and −1.47 eV for Sr, in equilibrium with solid BaPdBi (structure by analogy). That heat depends on how stable solid BaPdBi really is, for which only a predicted structure was used. The higher the heat at saturation, the less dissolves.", "With the Ba on Sr, relaxing moves the nearest atoms: 6 Pd by 0.03 Å outwards on average; 6 Bi by 0.04 Å outwards on average. The Ba ends 0.07 Å off the site, and as nearest neighbours has 6 Pd at 3.34 to 3.64 Å and 6 Bi at 3.42 to 3.56 Å. By the cell's stress and the host's bulk modulus, each atom of Ba would swell the crystal by 7.0 Å³, or 27% of a mean atom's volume. This state has no moments, and no run started with one on the solute.", "On Bi the Ba would change the volume by +17.5 Å³, and has 4 Pd at 2.93 to 3.01 Å and 2 Sr at 3.49 Å. On Pd it would change the volume by +38.8 Å³, and has 4 Bi at 3.15 to 3.19 Å and 4 Sr at 3.40 to 3.63 Å.", "No site between the atoms was calculated. Each cell was relaxed again after the Ba had been pushed 0.3 Å off its place, so that no symmetry could hold it. That gained no more than 0.02 eV. A lower form may still have been missed. Zero-point motion and the entropy of vibrations are left out.", "The remaining notes are on the crystal's structure and ground state.", "Learned potentials relaxed some other structures of this formula and put them higher, and DFT didn't calculate them, so one may still be lower."]}, "run_times": {"this_property": ["Choice of a supercell: 2 s on 16 vCPUs (AMD EPYC).", "r²SCAN+rVV10 single point, 9 runs: from 23 s (12 atoms, 500 k-points) to 7.7 min (48 atoms, 5×5×5 k-mesh) on 16 vCPUs (Intel Xeon), summing to 24 min.", "r²SCAN+rVV10 relaxation in a fixed cell, 9 runs (48 atoms, 16 k-points): from 35 s (4 steps) to 2.5 min (5 steps) on 16 vCPUs, summing to 13 min.", "Together these used 10 vCPU-hours.", "Its runs, timed or not, include those on the perfect crystal, but not any shared ones behind its elements' energies and its competing phases."]}}